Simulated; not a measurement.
{"material": "amorphous SiO₂/largely crystalline HfO₂ with an oxide layer of 75% Sc and 25% C", "family": "dipole layers between amorphous silica and largely crystalline hafnia", "design": {"dopant": "Sc", "codopant": "C", "share": 25}, "added_cations_1e14_per_cm2": {"C": 1.81, "Sc": 5.44}, "method": "Learned potentials made this structure. NEP89 quenched the two films, and PET-MAD relaxed them, and then, with every mass set to 25 u, melted the middle of the stack at 5000 K, held it at 3200 K for 4.5 ps, cooled it to 1400 K in 9 ps and then to 100 K, and relaxed it. r²SCAN at 500 eV (PAW, Γ point, dipole correction) then relaxed it for up to 12 steps, towards 0.12 eV/Å. Atoms tagged 0 stayed where the potentials put them, and those tagged 2 moved as one body. The undoped stacks' and crystalline oxides' values were calculated beforehand in the DFT code, with the same PAW files. A threshold shift is the vacuum step of a blank, which is the same stack with a layer of HfO₂, less this stack's. In trials with C alone, no chain of bonds joined the silica to the hafnia in 12 of 16 cells. The shift of such a cell is that of two separate faces with the oxide between them, and not of a bonded gate stack. About half of the carbon was free CO₂.", "check_against_measurements": "This method missed its check: for six elements, differences between mean shifts were 0.32 V off, where 0.25 was allowed and predicting no change gives 0.44. That supports a large change's direction, and not its size. The other quantities are unchecked. No measured shift was compared for C. Measured with Sc alone, in other stacks: −0.05 V for a whole film of its oxide, with fixed charge taken out (Adachi et al., ECS Transactions 11(4), 157, 2007).", "limits": "There is no silicon channel, gate metal or fixed charge, and the layer was put at the interface by hand. The potentials have no explicit long-range electrostatics. PET-MAD's energies favour large dipoles more than r²SCAN's do, so it probably exaggerates differences between layers. The slab's free faces can set its gap. The melt's height is fixed by an assumed volume for each oxide, which the added thickness mostly repeats.", "note": "This is one small glass. Its step scatters from glass to glass by 0.6 to 1.2 V, depending on the layer, so only the mean of many is a prediction. A state's shares are as the DFT code divides it among the atoms, and another division would give other shares.", "zero_of_the_shifts": "The blank only adds HfO₂ to HfO₂, which should shift nothing, yet its vacuum step lies 0.26 ± 0.05 V from that of the stack with no layer, for an unknown cause. So the zero of these shifts is unsure by about that much, and those from the blank were mostly more negative than the measured ones. This layer's mean shift is negative from the blank and positive from the stack with no layer, so the calculation doesn't show which way it moves a threshold.", "threshold_shift_of_all_cells_V": {"mean": -0.112, "standard_error": 0.085, "cells": 128, "mean_from_the_stack_with_no_layer": 0.152}, "r2SCAN": {"vacuum_step_hafnia_less_silica_eV": -1.87, "slab_gap_eV": 4.401, "highest_filled_state_shares": {"O": 0.94, "Si": 0.03, "Hf": 0.01, "C": 0.0, "Sc": 0.01}, "lowest_empty_state_shares": {"O": 0.39, "Si": 0.0, "Hf": 0.6, "C": 0.0, "Sc": 0.01}, "threshold_shift_V": -0.025, "largest_force_left_eV_per_angstrom": 0.113, "dopants": {"C": {"effective_coordination_number": 2.49, "oxygen_bond_angstrom": 1.221, "share_of_its_oxygens_on_Si": 0.0, "share_of_its_oxygens_on_Hf": 0.4}, "Sc": {"effective_coordination_number": 5.22, "oxygen_bond_angstrom": 2.103, "share_of_its_oxygens_on_Si": 0.31, "share_of_its_oxygens_on_Hf": 0.73}}, "Si_O_Si_bridges": 42, "oxygens_on_one_Si": 12, "O_O_bonds": 0}, "structure_from_the_learned_potentials": {"cell_angstrom": [10.5, 10.5, 29.0], "elements": "O O O O Si Si O Si Si Si Si O O Si O O O O Si O O O Si O O O Si Si O Si Si Si Si O O O O Si O O O Si O Si O O O O Si O O O O O O Si Si O Si O O O O O Si O O O O Si O O Hf O O O O O O O O O O O O O O Hf O Hf O Hf O O Hf O O O O O Hf Hf O Hf O O O O O Hf O Hf Hf Hf O Hf O Hf O Hf O O O O O O Hf Hf Hf O Hf O O O Hf Hf Hf O O O O Hf Hf O O O O C Sc Sc Sc O C O Sc Sc O O O O Sc O O O O", "tags": "111001101011111101001001001001000101011101111011100000110100111010100101112111121122211222112212121121212222222112221212121211122212112121121112111111111111111111111", "positions_angstrom": [[9.474, 6.709, 14.359], [3.328, 6.611, 13.255], [0.781, 10.299, 14.486], [1.158, 9.436, 7.256], [10.282, 9.322, 8.062], [7.325, 4.47, 11.45], [6.83, 0.658, 11.927], [3.871, 9.848, 6.57], [9.911, 4.238, 16.531], [7.702, 5.45, 6.521], [2.952, 0.874, 8.893], [4.704, 6.634, 11.121], [2.342, 5.083, 15.297], [1.982, 9.359, 15.051], [4.53, 8.922, 12.077], [0.362, 2.961, 16.739], [6.388, 6.367, 6.322], [0.95, 2.154, 13.133], [8.786, 3.986, 8.914], [4.925, 8.612, 6.4], [10.384, 4.273, 8.979], [4.45, 1.598, 8.891], [5.206, 7.167, 7.083], [10.36, 0.213, 11.88], [5.641, 7.363, 8.648], [8.546, 9.056, 5.482], [4.623, 7.368, 12.552], [4.771, 2.083, 7.378], [7.656, 3.997, 5.787], [1.372, 3.67, 9.197], [1.164, 9.407, 5.644], [3.706, 4.853, 7.978], [9.131, 0.048, 5.885], [4.867, 4.922, 9.126], [3.899, 6.18, 7.042], [8.231, 3.608, 10.373], [9.299, 10.493, 7.514], [9.403, 5.222, 13.77], [2.145, 0.463, 10.197], [6.063, 3.583, 11.904], [9.624, 7.906, 7.601], [0.99, 10.06, 10.901], [0.139, 5.665, 16.816], [0.032, 0.836, 13.396], [1.397, 3.394, 10.8], [0.422, 7.996, 5.236], [1.936, 2.237, 8.502], [6.96, 5.79, 10.558], [5.576, 6.212, 9.835], [3.931, 3.467, 7.146], [6.352, 2.299, 7.246], [4.395, 0.877, 6.335], [0.125, 0.099, 5.178], [2.744, 9.601, 5.385], [9.236, 1.141, 14.243], [1.234, 3.556, 12.392], [9.46, 7.758, 5.966], [2.528, 9.877, 16.463], [7.792, 2.586, 6.592], [8.871, 6.288, 5.745], [8.183, 4.928, 12.74], [0.239, 4.711, 12.928], [2.759, 3.99, 12.832], [8.246, 1.367, 5.603], [3.436, 9.984, 12.588], [8.867, 2.793, 7.803], [1.997, 9.38, 12.004], [2.251, 5.004, 8.677], [7.91, 5.144, 8.127], [3.206, 5.146, 13.92], [3.472, 9.816, 8.158], [0.156, 9.369, 9.668], [1.897, 2.325, 17.992], [4.209, 6.336, 16.383], [1.494, 9.476, 23.819], [5.753, 0.977, 17.9], [0.483, 0.619, 17.887], [5.98, 4.494, 18.62], [5.972, 7.336, 18.556], [6.737, 5.977, 23.822], [7.399, 6.486, 16.307], [4.61, 4.39, 14.321], [1.809, 7.725, 22.002], [9.552, 9.48, 23.769], [9.549, 5.985, 23.776], [8.649, 9.398, 16.35], [8.403, 2.56, 20.081], [5.59, 0.728, 23.39], [4.339, 4.235, 21.809], [8.181, 5.981, 22.3], [3.206, 9.501, 20.186], [4.366, 7.843, 19.674], [4.339, 0.728, 21.804], [7.065, 4.23, 22.006], [7.337, 5.96, 18.3], [7.064, 0.729, 22.006], [0.406, 5.956, 19.763], [4.295, 5.988, 23.767], [5.719, 9.554, 19.632], [0.47, 2.626, 19.531], [5.593, 4.229, 23.394], [7.046, 2.514, 18.446], [7.063, 7.73, 22.008], [4.281, 4.124, 19.718], [1.812, 0.728, 22.002], [9.591, 0.729, 21.816], [9.551, 2.479, 23.771], [6.738, 9.48, 23.822], [1.81, 4.232, 21.996], [2.927, 9.477, 22.286], [4.296, 9.48, 23.759], [9.8, 0.708, 19.642], [5.732, 7.388, 15.72], [0.347, 0.727, 23.397], [9.59, 4.232, 21.817], [5.589, 7.729, 23.394], [3.178, 0.709, 18.301], [0.347, 4.228, 23.398], [8.528, 7.693, 18.23], [0.344, 7.726, 23.4], [0.476, 9.516, 19.949], [1.493, 5.974, 23.82], [8.443, 9.491, 20.069], [1.494, 2.481, 23.813], [2.972, 4.192, 18.086], [3.635, 5.977, 20.189], [4.578, 0.732, 19.735], [2.93, 5.979, 22.289], [8.179, 9.479, 22.298], [4.296, 2.48, 23.758], [9.87, 4.3, 19.793], [6.738, 2.479, 23.818], [5.749, 9.202, 16.559], [3.119, 2.477, 20.119], [8.181, 2.479, 22.296], [9.98, 7.772, 19.652], [2.928, 2.481, 22.284], [5.685, 2.445, 19.943], [8.311, 0.76, 18.228], [9.592, 7.726, 21.816], [8.307, 5.813, 20.107], [2.033, 6.632, 16.812], [7.196, 9.42, 18.176], [4.339, 7.728, 21.806], [0.549, 7.972, 17.768], [5.891, 1.828, 14.77], [3.345, 9.618, 14.2], [7.119, 0.438, 10.825], [4.259, 0.485, 16.48], [1.852, 9.508, 18.43], [4.822, 2.692, 13.055], [8.767, 4.193, 17.847], [6.555, 2.368, 15.715], [3.305, 2.26, 16.302], [9.466, 7.548, 16.183], [4.081, 4.139, 16.304], [5.732, 7.323, 13.738], [7.412, 0.216, 9.728], [9.21, 4.222, 15.083], [1.508, 7.831, 15.302], [9.401, 0.689, 16.182], [3.854, 1.024, 12.487], [3.035, 7.78, 18.201], [7.665, 1.949, 16.174], [6.065, 3.332, 16.441]]}, "structure_after_r2SCAN": {"cell_angstrom": [10.5, 10.5, 29.0], "elements": "O O O O Si Si O Si Si Si Si O O Si O O O O Si O O O Si O O O Si Si O Si Si Si Si O O O O Si O O O Si O Si O O O O Si O O O O O O Si Si O Si O O O O O Si O O O O Si O O Hf O O O O O O O O O O O O O O Hf O Hf O Hf O O Hf O O O O O Hf Hf O Hf O O O O O Hf O Hf Hf Hf O Hf O Hf O Hf O O O O O O Hf Hf Hf O Hf O O O Hf Hf Hf O O O O Hf Hf O O O O C Sc Sc Sc O C O Sc Sc O O O O Sc O O O O", "tags": "111001101011111101001001001001000101011101111011100000110100111010100101112111121122211222112212121121212222222112221212121211122212112121121112111111111111111111111", "positions_angstrom": [[9.469, 6.749, 14.196], [3.266, 6.709, 13.154], [0.732, 10.339, 14.366], [1.158, 9.436, 7.256], [10.282, 9.322, 8.062], [7.281, 4.485, 11.39], [6.777, 0.745, 12.028], [3.871, 9.848, 6.57], [9.859, 4.28, 16.373], [7.702, 5.45, 6.521], [2.949, 0.878, 8.856], [4.667, 6.623, 11.066], [2.266, 5.113, 15.123], [1.947, 9.397, 14.897], [4.482, 8.973, 11.924], [0.314, 3.01, 16.588], [6.388, 6.367, 6.322], [0.966, 2.22, 13.11], [8.786, 3.986, 8.914], [4.925, 8.612, 6.4], [10.382, 4.29, 8.926], [4.45, 1.598, 8.891], [5.206, 7.167, 7.083], [10.346, 0.32, 11.785], [5.641, 7.363, 8.648], [8.546, 9.056, 5.482], [4.572, 7.433, 12.443], [4.771, 2.083, 7.378], [7.656, 3.997, 5.787], [1.358, 3.655, 9.13], [1.164, 9.407, 5.644], [3.706, 4.853, 7.978], [9.131, 0.048, 5.885], [4.878, 4.91, 9.108], [3.899, 6.18, 7.042], [8.242, 3.62, 10.373], [9.299, 10.493, 7.514], [9.35, 5.258, 13.638], [2.128, 0.46, 10.145], [5.998, 3.601, 11.765], [9.624, 7.906, 7.601], [0.96, 10.088, 10.852], [0.064, 5.716, 16.655], [0.018, 0.916, 13.299], [1.33, 3.303, 10.714], [0.422, 7.996, 5.236], [1.935, 2.226, 8.432], [6.958, 5.82, 10.516], [5.568, 6.21, 9.805], [3.931, 3.467, 7.146], [6.352, 2.299, 7.246], [4.395, 0.877, 6.335], [0.125, 0.099, 5.178], [2.744, 9.601, 5.385], [9.208, 1.232, 14.116], [1.18, 3.588, 12.284], [9.46, 7.758, 5.966], [2.474, 9.929, 16.306], [7.792, 2.586, 6.592], [8.871, 6.288, 5.745], [8.068, 4.957, 12.704], [0.144, 4.733, 12.75], [2.696, 4.1, 12.648], [8.246, 1.367, 5.603], [3.399, 10.03, 12.468], [8.867, 2.793, 7.803], [1.941, 9.401, 11.966], [2.251, 5.004, 8.677], [7.91, 5.144, 8.127], [3.143, 5.222, 13.759], [3.472, 9.816, 8.158], [0.129, 9.354, 9.661], [1.869, 2.362, 17.818], [4.142, 6.359, 16.201], [1.457, 9.53, 23.607], [5.748, 0.995, 17.713], [0.457, 0.672, 17.711], [5.939, 4.557, 18.447], [5.885, 7.353, 18.316], [6.7, 6.032, 23.61], [7.353, 6.539, 16.114], [4.544, 4.449, 14.146], [1.772, 7.78, 21.79], [9.515, 9.535, 23.557], [9.511, 6.04, 23.564], [8.581, 9.473, 16.181], [8.353, 2.622, 19.891], [5.552, 0.783, 23.178], [4.302, 4.29, 21.597], [8.144, 6.036, 22.088], [3.162, 9.55, 19.981], [4.312, 7.885, 19.46], [4.302, 0.783, 21.592], [7.027, 4.285, 21.794], [7.29, 6.023, 18.1], [7.026, 0.784, 21.794], [0.368, 6.005, 19.538], [4.258, 6.042, 23.555], [5.667, 9.58, 19.423], [0.424, 2.68, 19.356], [5.556, 4.284, 23.182], [6.997, 2.582, 18.252], [7.026, 7.784, 21.796], [4.227, 4.182, 19.507], [1.775, 0.783, 21.79], [9.554, 0.784, 21.604], [9.514, 2.534, 23.559], [6.701, 9.534, 23.61], [1.772, 4.286, 21.784], [2.89, 9.532, 22.074], [4.259, 9.535, 23.547], [9.767, 0.768, 19.451], [5.664, 7.431, 15.585], [0.309, 0.782, 23.185], [9.553, 4.286, 21.605], [5.551, 7.783, 23.182], [3.152, 0.751, 18.106], [0.31, 4.283, 23.185], [8.461, 7.758, 18.04], [0.307, 7.781, 23.188], [0.422, 9.564, 19.763], [1.456, 6.029, 23.608], [8.389, 9.564, 19.857], [1.456, 2.536, 23.601], [2.902, 4.262, 17.884], [3.582, 6.027, 19.987], [4.547, 0.766, 19.526], [2.892, 6.034, 22.076], [8.142, 9.534, 22.086], [4.259, 2.535, 23.546], [9.828, 4.355, 19.59], [6.7, 2.534, 23.606], [5.673, 9.256, 16.376], [3.069, 2.53, 19.903], [8.144, 2.534, 22.084], [9.922, 7.819, 19.441], [2.891, 2.535, 22.072], [5.625, 2.495, 19.729], [8.298, 0.847, 18.028], [9.554, 7.781, 21.604], [8.277, 5.89, 19.906], [1.969, 6.647, 16.651], [7.156, 9.529, 17.964], [4.301, 7.782, 21.594], [0.48, 8.034, 17.568], [5.76, 1.85, 14.646], [3.338, 9.687, 14.089], [7.071, 0.464, 10.938], [4.221, 0.509, 16.268], [1.806, 9.553, 18.25], [4.739, 2.744, 12.905], [8.705, 4.23, 17.662], [6.467, 2.405, 15.553], [3.248, 2.302, 16.128], [9.394, 7.61, 16.003], [4.012, 4.177, 16.116], [5.688, 7.399, 13.613], [7.369, 0.179, 9.855], [9.166, 4.253, 14.934], [1.508, 7.863, 15.134], [9.366, 0.76, 16.034], [3.794, 1.069, 12.348], [2.969, 7.82, 18.012], [7.584, 1.99, 15.98], [5.994, 3.385, 16.27]]}, "run_times": ["melt and quench of 2 cells with the learned potential PET-MAD, 64 runs (165 atoms): 2,082 to 5,912 s each on 4 vCPUs (AMD EPYC, Intel Xeon).", "r²SCAN relaxation, 128 runs (165 atoms): 123 to 1,053 s each on 16 vCPUs (AMD EPYC, Intel Xeon).", "HSE06 single point, 4 runs (165 atoms): 531 to 640 s each on 16 vCPUs (AMD EPYC, Intel Xeon)."]}